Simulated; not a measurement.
{"formula": "SrLaMgTaO6", "space_group": "Pc", "property": "surface energy and band edges", "of": {"face": "(1 0 -1)", "terminations": ["half a plane of O, with O at 0.38 Å, O at 1.07 Å, SrLaMgTa at 1.52 Å, O at 1.88 Å, 2 O at 2.78 Å and O at 3.11 Å beneath it as cut", "O, with half a plane of O at 0.36 Å and O at 1.23 Å beneath it as cut"]}, "method": {"name": "r²SCAN on a slab, with HSE06 for the band edges that are marked so", "program": "dft", "known_error": "We haven't tested such a face's values against measurement."}, "notes": ["Those differ slightly, which adds to the error of any difference between the runs, and can by itself fail a check.", "The cut isn't flat, but goes round some atoms.", "The slab's two sides differ, so its energy and stress are their means, and any pair of numbers is in the order of the terminations.", "The slab is bare and stoichiometric. A learned potential (PET-OMat) chose its cut and starting positions, from which r²SCAN relaxed it, with its middle held. A reconstruction may have been missed.", "The values leave out spin–orbit coupling.", "The remaining notes are on the crystal's structure and ground state.", "In a wide-gap oxide of Ti, V, Nb, Ta, Mo or W, the gap in r²SCAN is typically 0 to 15% below the measured edge of absorption, by our tests."], "caution": "Some of these results are doubtful; see the notes after them.", "values": {"mean_surface_energy_J_per_m2": 1.43, "ionisation_energy_eV": null, "electron_affinity_eV": null, "mean_tensile_surface_stress_averaged_over_directions_N_per_m": 0.3, "outer_atoms_move_out_from_slab_middle_A": [{"O": -0.23}, {"O": -0.28}]}, "structure": {"cell": {"a": 5.629, "b": 5.666, "c": 9.751, "beta": 125.24}, "sites": [["Sr", "2a", 0, 0.2248, 0], ["La", "2a", 0.4856, 0.2854, 0.4982], ["Mg", "2a", 0.2448, 0.248, 0.7501], ["Ta", "2a", 0.7448, 0.247, 0.2497], ["O", "2a", 0.0004, 0.4804, 0.7882], ["O", "2a", 0.068, 0.0427, 0.2914], ["O", "2a", 0.4407, 0.4652, 0.2169], ["O", "2a", 0.5013, 0.0345, 0.7092], ["O", "2a", 0.5651, 0.2691, 0.0067], ["O", "2a", 0.9074, 0.2355, 0.4943]], "relaxed_in": "r²SCAN", "starting_structure": "a calculated one from the Materials Project", "slab": {"atoms": 60, "thickness_A": 16.9, "surface_cell": {"a": 5.67, "b": 7.96, "gamma": 90.0}}}, "ground_state": {"method": "r²SCAN", "program": "dft", "energy_above_hull_meV_per_atom": 0, "magnetic_order": "none"}, "notes_on_the_results": {"notes": ["Once relaxed, the slab seems to have an electric field inside, which tilts its levels from one face to the other. So its levels are unreliable, and aren't given as values.", "The cut breaks 8.9 La–O (2.41 to 2.80 Å), 8.9 Mg–O (2.08 to 2.09 Å) and 8.9 Sr–O (2.50 to 2.83 Å) bonds per nm², besides 2.2 La–O (3.25 Å) and 2.2 Sr–O (3.15 Å) contacts, for the two new faces together.", "Another cut of this face, which the learned potential puts about as low or lower, wasn't calculated to the end or failed a check."]}, "run_times": {"this_property": ["The learned potential PET-OMat, first guess at the structure, which DFT may not use (20 atoms): 13 s on 4 vCPUs (Intel Xeon).", "The learned potential PET-OMat, screening and relaxations of candidate slabs, 4 runs (at most 128 atoms): from 1.8 min (1 face) to 13 min (14 faces) on 16 vCPUs (AMD EPYC), summing to 24 min.", "r²SCAN relaxation in a fixed cell, 2 runs (40 atoms, 9 k-points, cell with vacuum, 7 steps): 84 s to 1.7 min each on 4 vCPUs.", "r²SCAN single point, 5 runs: from 17 s (20 atoms, 60 k-points) to 96 s (40 atoms, 12 k-points, cell with vacuum) on 4 vCPUs (Intel Xeon), summing to 3.8 min.", "r²SCAN relaxation in a fixed cell, 4 runs (9 k-points, cell with vacuum): from 32 s (60 atoms, 6 steps) to 54 s (60 atoms, 8 steps) on 16 vCPUs (AMD EPYC), summing to 2.6 min.", "r²SCAN single point, 13 runs: from 12 s (40 atoms, 6 k-points, cell with vacuum) to 6.3 min (100 atoms, 60 k-points, cell with vacuum) on 16 vCPUs, summing to 17 min.", "r²SCAN single point, 3 runs: from 22 s (20 atoms, 4×4×4 k-mesh) to 32 s (40 atoms, 6 k-points, cell with vacuum) on 4 vCPUs (AMD EPYC), summing to 85 s.", "r²SCAN single point with band energies, 3 runs (60 atoms, 12 k-points, bands at 29 k-points, cell with vacuum): 69 to 83 s each on 16 vCPUs (AMD EPYC), summing to 3.9 min.", "r²SCAN single point with band energies, 2 runs (20 atoms, bands at 1 k-point): 12 s (24 k-points) and 15 s (36 k-points) on 4 vCPUs (AMD EPYC).", "HSE06 single point with band energies (20 atoms, 24 k-points, bands at 2 k-points): 25 s on 16 vCPUs (AMD EPYC).", "HSE06 single point, 3 runs (40 atoms, 6 k-points, cell with vacuum): 34 to 69 s each on 16 vCPUs (AMD EPYC), summing to 2.9 min.", "r²SCAN single point, 2 runs (60 atoms, cell with vacuum): 2.2 min (16 k-points) and 11 min (100 k-points) on 16 vCPUs (AMD EPYC).", "Together these used 18 vCPU-hours.", "These runs were for 6 cuts of its faces together."]}}